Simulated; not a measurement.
{"material": "Al0.67Sc0.33N with As on 4.17% of the anion sites, stress-free", "wanted": "its permittivity, stiffness and piezoelectric constants", "series": ["Wurtzites with 2 As on anion sites, in a cell of 48 formula units, stress-free: the host changes", "Al0.67Sc0.33N with n As on anion sites, in a cell of 48 formula units, stress-free: the number n changes"], "method": "Plane-wave PAW DFT in our DFT code, at 0 K, in a neutral periodic cell of 48 formula units, Al32Sc16N46As2, with a smooth cutoff centred at 570 eV (510 in HSE06). Structures were searched with the learned potential PET-MAD, and relaxed on the forces of r²SCAN+rVV10. The cations are in one fixed quasi-random arrangement. Vacancies and guest anions are on the lowest sites that a search of the stress-free phase found. The cell's a and c are relaxed, and it keeps its hexagonal shape. Values in r²SCAN, PBEsol, LDA and HSE06 are each relaxed again in that functional, on its own lattice. Gaps are between the last filled and the first empty level on four k-points that include Γ, after a search for lower electronic states. Optical permittivities and Born charges are by perturbation theory, on k-points that our DFT code refines. The ions' harmonic response, the stiffness and the Berry phases are by finite differences on the k-point (¼, ¼, ¼), and in HSE06 on those four points.", "definitions": "Permittivities are relative and at fixed strain, stiffnesses are at fixed field, and piezoelectric constants are the proper ones. All are those of one domain, with no part from moving walls, hopping defects or a change of phase. Axis 3 is c, from a cation to the anion that it bonds along c, and the tensors are averaged about it. d33f = e33/C33 and e31f = e31 − e33·C13/C33 are a clamped film's, kt² = e33²/(e33² + ε₀·ε33·C33), and the sound speed is the longitudinal one at open circuit. The effective polar frequency is that at which one vibration with all the Born charges' strength would give the ions' part of the permittivity. The shifts are means along axis 3, for a field or a strain along it, and linearity is tested only there. Coordinations are Hoppe's effective ones.", "known_errors": ["Mean errors of r²SCAN+rVV10 against measurements at room temperature, with marks that were set beforehand: undoped wurtzites' stiffness, 5% on 15 values (mark 10%); undoped wurtzites' piezoelectric constants, 17% on 6 values (mark 20%); undoped wurtzites' static permittivity, 8% on 5 values (mark 15%); AlScN's stiffness, 5% on 14 values (mark 10%) and 8% on 6 changes with doping (mark 50%); AlScN's piezoelectric constants e, 10% on 11 values (mark 20%) and 22% on 2 changes with doping (mark 50%); AlScN's piezoelectric constants d, 13% on 7 values (mark 30%); d33 in wurtzite alloys other than AlScN, 57% on 4 values (mark 30%), which misses; their gain in d33, 37% on 6 changes with doping (mark 50%); AlN alloys' coupling, 36% on 7 values (mark 30%) and 65% on 2 changes with doping (mark 50%), which misses; AlN alloys' sound speed, 6% on 5 values (mark 7%) and 20% on 3 changes with doping (mark 50%); AlN alloys' static permittivity, 19% on 8 values (mark 20%); wurtzites' optical permittivity, 12% on 11 values (mark 10%) and 37% on 5 changes with doping (mark 50%), which misses.", "For AlN and its alloys alone, the sizes were off by these amounts: static permittivity −35 to +15% (9 values); constants e −13 to +24% (14 values); constants d −22 to +28% (9 values); coupling −4 to +94% (7 values); stiffness −16 to +14% (19 values); optical permittivity −6 to −3% (3 values).", "Most alloys' measured values are films' or resonators', and laboratories differ by up to about half, so that error may not all be the method's. Strained films, GaN's piezoelectric constants and hosts other than AlN, GaN and ZnO weren't checked against measurements.", "Against denser k-meshes, in three alloys, the semilocal permittivities, stiffnesses and e33 moved by 0.2% at most, and the shears' e by under 2%.", "In 8 polar cells VASP, along our DFT code's patterns of shifts, differed on average by 12.6% in the ions' part of ε33, 1.2% in e33 and 0.3% in C33.", "In 12 nitride alloys, the standard deviation between two or three quasi-random arrangements was 0 to 8% in e33, 1 to 12% in d33f and 0 to 5% in ε33."], "phases": {"wurtzite": {"static_permittivity_33": {"r²SCAN+rVV10": 12.85, "r²SCAN": 12.86, "PBEsol": 13.77, "LDA": 13.57, "HSE06": 12.61}, "static_permittivity_11": {"r²SCAN+rVV10": 10.0, "r²SCAN": 10.04, "PBEsol": 10.67, "LDA": 10.47, "HSE06": 9.81}, "optical_permittivity_33": {"r²SCAN+rVV10": 5.61, "r²SCAN": 5.59, "PBEsol": 6.2, "LDA": 6.16, "HSE06": 5.31}, "optical_permittivity_11": {"r²SCAN+rVV10": 5.21, "r²SCAN": 5.19, "PBEsol": 5.7, "LDA": 5.66, "HSE06": 4.96}, "e33_C_per_m2": {"r²SCAN+rVV10": 2.02, "r²SCAN": 1.95, "PBEsol": 2.1, "LDA": 2.22, "HSE06": 2.01}, "e31_C_per_m2": {"r²SCAN+rVV10": -0.61, "r²SCAN": -0.58, "PBEsol": -0.62, "LDA": -0.66, "HSE06": -0.59}, "e15_C_per_m2": {"r²SCAN+rVV10": -0.26, "r²SCAN": -0.24, "PBEsol": -0.27, "LDA": -0.29, "HSE06": -0.25}, "d33_pm_per_V": {"r²SCAN+rVV10": 13.3, "r²SCAN": 12.5, "PBEsol": 15.7, "LDA": 16.5, "HSE06": 13.1}, "d31_pm_per_V": {"r²SCAN+rVV10": -4.9, "r²SCAN": -4.6, "PBEsol": -5.8, "LDA": -6.0, "HSE06": -4.8}, "d15_pm_per_V": {"r²SCAN+rVV10": -2.8, "r²SCAN": -2.6, "PBEsol": -3.2, "LDA": -3.2, "HSE06": -2.7}, "d33f_pm_per_V": {"r²SCAN+rVV10": 8.45, "r²SCAN": 8.08, "PBEsol": 9.59, "LDA": 9.85, "HSE06": 8.4}, "e31f_C_per_m2": {"r²SCAN+rVV10": -1.6, "r²SCAN": -1.51, "PBEsol": -1.74, "LDA": -1.88, "HSE06": -1.58}, "thickness_coupling_kt2_percent": {"r²SCAN+rVV10": 13.1, "r²SCAN": 12.1, "PBEsol": 14.2, "LDA": 15.4, "HSE06": 13.1}, "C33_GPa": {"r²SCAN+rVV10": 240, "r²SCAN": 241, "PBEsol": 219, "LDA": 226, "HSE06": 239}, "C11_GPa": {"r²SCAN+rVV10": 298, "r²SCAN": 297, "PBEsol": 281, "LDA": 294, "HSE06": 300}, "C12_GPa": {"r²SCAN+rVV10": 146, "r²SCAN": 142, "PBEsol": 142, "LDA": 152, "HSE06": 144}, "C13_GPa": {"r²SCAN+rVV10": 118, "r²SCAN": 115, "PBEsol": 116, "LDA": 124, "HSE06": 117}, "C44_GPa": {"r²SCAN+rVV10": 92, "r²SCAN": 92, "PBEsol": 85, "LDA": 89, "HSE06": 93}, "sound_speed_along_c_km_per_s": {"r²SCAN+rVV10": 8.93, "r²SCAN": 8.93, "PBEsol": 8.6, "LDA": 8.68, "HSE06": 8.93}, "gap_eV": {"r²SCAN+rVV10": 2.51, "r²SCAN": 2.54, "PBEsol": 2.08, "LDA": 2.0, "HSE06": 3.19}, "lattice_constants_A": {"r²SCAN+rVV10": [3.288, 5.078], "r²SCAN": [3.292, 5.091], "PBEsol": [3.291, 5.07], "LDA": [3.266, 5.021], "HSE06": [3.289, 5.081]}, "what_explains_them_in_r²SCAN+rVV10": {"c_over_a": 1.544, "mean_u": 0.392, "least_and_most_buckling_of_a_column_A": [0.05, 0.69], "volume_per_cation_site_A3": 23.77, "density_g_per_cm3": 3.459, "by_element": {"Al": {"coordination": 3.8, "bond_A": 1.91, "bader_charge_e": 2.48, "born_charge_11_33_e": [2.66, 2.7], "shift_against_N_pm_per_MV_per_cm": 0.26, "shift_against_N_pm_per_percent_of_strain": 0.9}, "Sc": {"coordination": 3.9, "bond_A": 2.096, "bader_charge_e": 1.87, "born_charge_11_33_e": [3.01, 3.39], "shift_against_N_pm_per_MV_per_cm": 0.43, "shift_against_N_pm_per_percent_of_strain": 2.1}, "N": {"coordination": 3.8, "bond_A": 1.949, "bader_charge_e": -2.29, "born_charge_11_33_e": [-2.82, -2.93]}, "As": {"coordination": 4.7, "bond_A": 2.427, "bader_charge_e": -2.01, "born_charge_11_33_e": [-1.73, -3.05], "shift_against_N_pm_per_MV_per_cm": 0.11, "shift_against_N_pm_per_percent_of_strain": 0.38}}, "largest_shear_stress_that_the_held_shape_leaves_GPa": 2.0, "vacancies'_and_guest_anions'_sites": [{"what": "As", "bonded_sites": ["Al", "Al", "Al", "Sc"]}, {"what": "As", "bonded_sites": ["Al", "Al", "Sc", "Sc"]}], "effective_polar_frequency_11_33_per_cm": [586, 497], "ions'_part_of_the_permittivity_33": {"linear": 7.24, "between fields of ±1 MV/cm": 7.23}, "with_the_ions_clamped": {"e33_C_per_m2": -0.54, "C33_GPa": 369}, "ions'_part_of_e33_C_per_m2": {"linear": 2.57, "between strains of ±0.5%": 2.57}}}}, "changes": {"from": "AlN with Sc on 33.3% of the cation sites, stress-free", "the wurtzite phase's static permittivity along c": {"r²SCAN+rVV10": -0.08, "r²SCAN": -0.03, "PBEsol": -0.14, "LDA": -0.19, "HSE06": -0.17, "methods_agree_on_the_sign": "too close to tell"}, "the wurtzite phase's e33, in C/m²": {"r²SCAN+rVV10": -0.5, "r²SCAN": -0.46, "PBEsol": -0.59, "LDA": -0.63, "HSE06": -0.52, "methods_agree_on_the_sign": "yes"}, "the wurtzite phase's d33 with its plane clamped, in pm/V": {"r²SCAN+rVV10": -3.61, "r²SCAN": -3.24, "PBEsol": -4.93, "LDA": -5.44, "HSE06": -3.77, "methods_agree_on_the_sign": "yes"}, "the wurtzite phase's thickness coupling kt², in %": {"r²SCAN+rVV10": -7.9, "r²SCAN": -7.2, "PBEsol": -9.8, "LDA": -11.0, "HSE06": -8.3, "methods_agree_on_the_sign": "yes"}, "the wurtzite phase's C33, in GPa": {"r²SCAN+rVV10": 31, "r²SCAN": 28, "PBEsol": 34, "LDA": 39, "HSE06": 31, "methods_agree_on_the_sign": "yes"}}, "r²SCAN+rVV10_structure_of_the_wurtzite_phase": {"cell_A": [[9.864, 0.0, 0.0], [0.0, 11.39, 0.0], [0.0, 0.0, 10.156]], "fractional_positions": {"Al": "0.9954 0.0097 0.0032; 0.1632 0.2478 0.9999; 0.9969 0.1619 0.2515; 0.9932 0.0069 0.5044; 0.1477 0.2590 0.5018; 0.9932 0.1694 0.7535; 0.1577 0.4188 0.7552; 0.9900 0.6683 0.2624; 0.1334 0.9115 0.2564; 0.9888 0.4972 0.5114; 0.9895 0.6638 0.7491; 0.1237 0.9055 0.7589; 0.3306 0.1998 0.2659; 0.5091 0.4146 0.2588; 0.5137 0.2542 0.4995; 0.3386 0.4970 0.0072; 0.5093 0.7405 0.0011; 0.5404 0.9029 0.2634; 0.5170 0.7475 0.5078; 0.5418 0.8943 0.7531; 0.8303 0.2446 0.9995; 0.6698 0.1616 0.2599; 0.6760 0.9979 0.5047; 0.8321 0.2476 0.5069; 0.6727 0.1642 0.7485; 0.8313 0.4090 0.7517; 0.6620 0.4936 0.0005; 0.8393 0.9206 0.2614; 0.6780 0.5006 0.5078; 0.8307 0.7510 0.5091; 0.6788 0.6605 0.7543; 0.8364 0.9220 0.7491", "Sc": "0.1569 0.4209 0.2417; 0.9914 0.4967 0.9869; 0.1591 0.7503 0.0063; 0.1585 0.7540 0.4952; 0.3334 0.9951 0.9441; 0.4975 0.2510 0.0026; 0.3375 0.0041 0.4485; 0.3274 0.1940 0.7271; 0.5079 0.4227 0.7446; 0.3423 0.6743 0.2464; 0.3318 0.4953 0.4916; 0.3329 0.6723 0.7485; 0.6708 0.0004 0.0026; 0.8303 0.4076 0.2507; 0.8318 0.7565 0.9947; 0.6795 0.6609 0.2505", "N": "0.9914 0.0033 0.1923; 0.1591 0.2434 0.1910; 0.9933 0.1680 0.4420; 0.1430 0.4178 0.4459; 0.9904 0.0069 0.6917; 0.1373 0.2635 0.6883; 0.9978 0.1714 0.9435; 0.1774 0.4121 0.9501; 0.9871 0.5159 0.1903; 0.1493 0.7506 0.2174; 0.9806 0.6571 0.4514; 0.1434 0.9275 0.4380; 0.9932 0.4987 0.7066; 0.1430 0.7492 0.7026; 0.9953 0.6663 0.9329; 0.1414 0.9206 0.9411; 0.5058 0.2527 0.2134; 0.3290 0.1981 0.4549; 0.5215 0.4158 0.4497; 0.5222 0.2497 0.6861; 0.3203 0.1775 0.9301; 0.4976 0.4248 0.9481; 0.3470 0.4924 0.2039; 0.5188 0.7561 0.1868; 0.3493 0.6763 0.4557; 0.5295 0.9047 0.4461; 0.3178 0.4944 0.6960; 0.5257 0.7402 0.6933; 0.3418 0.6612 0.9637; 0.5185 0.8929 0.9340; 0.6808 0.0004 0.2095; 0.8320 0.2325 0.1888; 0.6708 0.1626 0.4482; 0.8325 0.4108 0.4582; 0.6775 0.9994 0.6942; 0.8324 0.2468 0.6946; 0.6721 0.1701 0.9350; 0.8152 0.4036 0.9416; 0.6591 0.4894 0.1869; 0.8462 0.7634 0.2016; 0.6748 0.6627 0.4555; 0.8379 0.9163 0.4512; 0.6874 0.5051 0.6933; 0.8328 0.7547 0.7014; 0.6632 0.6527 0.9439; 0.8455 0.9292 0.9339", "As": "0.3423 0.0015 0.1936; 0.3348 0.9763 0.6899"}}, "run_times": ["one phase's search with PET-MAD, and its r²SCAN+rVV10 relaxations in our DFT code, 2 runs (96 atoms): 720 to 1,497 s each on 8 vCPUs (Intel Xeon).", "r²SCAN+rVV10 relaxations and responses to fields and strains, for 1 phase, in our DFT code (96 atoms): 1,096 s on 16 vCPUs (AMD EPYC).", "the phases relaxed again in r²SCAN, in our DFT code, with steps from PET-MAD (96 atoms): 42 s on 8 vCPUs (Intel Xeon).", "r²SCAN relaxations and responses to fields and strains, for 1 phase, in our DFT code (96 atoms): 1,513 s on 16 vCPUs (Intel Xeon).", "the phases relaxed again in PBEsol, in our DFT code, with steps from PET-MAD (96 atoms): 76 s on 8 vCPUs (Intel Xeon).", "PBEsol relaxations and responses to fields and strains, for 1 phase, in our DFT code (96 atoms): 669 s on 16 vCPUs (Intel Xeon).", "the phases relaxed again in LDA, in our DFT code, with steps from PET-MAD (96 atoms): 51 s on 8 vCPUs (Intel Xeon).", "LDA relaxations and responses to fields and strains, for 1 phase, in our DFT code (96 atoms): 469 s on 16 vCPUs (Intel Xeon).", "HSE06 relaxations and responses to fields and strains, for 1 phase, in our DFT code (96 atoms): 17,426 s on 16 vCPUs (Intel Xeon)."]}